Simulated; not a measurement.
{"formula": "AgPF6", "space_group": "R-3m", "property": "electronic permittivity and Born charges", "method": {"name": "HSE06 perturbation theory, with the ions held, on the structure from r²SCAN+rVV10", "program": "dft", "known_error": "In our tests of HSE06 on 19 crystals without moments, the electronic permittivity was typically 2% from the measured one, and at worst 35% too low."}, "notes": ["The indices and the reflectance, at normal incidence, hold well below the gap and above the vibrations, and the polarisability is by Clausius and Mossotti's relation. A single permittivity is a mean over directions, and the single index and the reflectance follow from the mean electronic permittivity. The principal indices are listed lowest first, and the birefringence is their spread.", "Tensors have x along a and y in the plane of a and b, and a Born tensor is that of the atom at its site's listed position, with a row for each direction of the field.", "The remaining notes are on the crystal's structure and ground state.", "r²SCAN+rVV10 puts Cu's and Ag's filled d levels too high, so such a compound's gap is typically 1 to 2 eV too narrow, and can close."], "caution": "Some of these results are doubtful; see the notes after them.", "values": {"electronic_permittivity": 2.18, "refractive_index": 1.48, "principal_refractive_indices": [1.468, 1.468, 1.492], "birefringence": 0.025, "reflectance_below_the_gap": 0.037, "electronic_polarisability_Å3_per_formula_unit": 6.16, "electronic_permittivity_tensor": [[2.15, 0, 0], [0, 2.15, 0], [0, 0, 2.23]], "born_charges_e": [{"site": "Ag", "mean": 1.46, "tensor": [[1.41, 0, 0], [0, 1.41, 0], [0, 0, 1.55]]}, {"site": "P", "mean": 4.1, "tensor": [[3.96, 0, 0], [0, 3.96, 0], [0, 0, 4.38]]}, {"site": "F", "mean": -0.93, "tensor": [[-1.05, 0.26, -0.24], [0.26, -0.74, 0.14], [-0.24, 0.14, -0.99]]}]}, "structure": {"cell": {"a": 6.956, "c": 6.546}, "sites": [["Ag", "3a", 0, 0, 0], ["P", "3b", 0, 0, 0.5], ["F", "18h", 0.1091, 0.8909, 0.6439]], "relaxed_in": "r²SCAN+rVV10", "starting_structure": "a calculated one from the Alexandria database"}, "ground_state": {"method": "r²SCAN+rVV10", "program": "dft", "energy_above_hull_meV_per_atom": 0, "magnetic_order": "none"}, "notes_on_the_results": {"notes": ["The structure's stability wasn't tested in HSE06. In r²SCAN+rVV10 a vibration at Γ is imaginary, at 51i cm⁻¹.", "The remaining notes are on the crystal's structure and ground state.", "The crystal's relaxation began in space group C2/m with 8 atoms in the primitive cell, and ended within 0.03 Å of the higher symmetry of space group R-3m.", "The crystal's strongest bonds, judged by their lengths, formed layers before its relaxation, and now form a three-dimensional network."]}, "run_times": {"this_property": ["HSE06 single point (8 atoms, 36 k-points): 4 s on 16 vCPUs (AMD EPYC).", "HSE06 DFPT permittivity and Born charges with their ground state (8 atoms, 36 k-points, further k-points of its own for the field's response): 22 s on 16 vCPUs (Intel Xeon).", "Together these used 6.9 vCPU-minutes."]}}